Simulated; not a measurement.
{"formula": "PuCuPF", "space_group": "P4/nmm", "property": "magnetic ground state among collinear orders", "method": {"name": "r²SCAN", "program": "dft", "known_error": "On compounds of Ce, Yb and the actinides in our tests, it told rightly whether a magnet has a net moment or is an antiferromagnet in 29 of 41, and gave moments to 30 of 43 that have no magnetic order."}, "notes": ["The moments are spins alone, and a site's is that within a sphere whose radius is about 0.4 of its atom's shortest bond.", "The values with spin–orbit coupling rest on a further run, with no atom moved and the spins started along c. All the others leave it out. A small change in an actinide's spin doesn't show that the coupling matters little.", "The polarisation is averaged over about 0.1 eV.", "A partly filled 5f shell has several states in r²SCAN, and a calculation can end in one that is up to 0.1 eV per atom above the lowest, with another gap and another ranking of the magnetic orders. In our tests, r²SCAN's volumes for metals with moments on plutonium ran from 6% too small to 10% too large.", "The moments on plutonium are the spins alone, without the orbital moment, which opposes the spin and is usually as large or larger. The real moments on plutonium, and their order, may be quite different, and in many such metals they vanish. With five 5f electrons plutonium's real moment is about 1 μB at most, and with six it is zero, so a larger spin here doesn't mean a larger real moment.", "DFT can miss strong correlation in the 5f bands of plutonium, so the real states at the Fermi level may be quite different.", "r²SCAN can give a metal moments that are too large, or that the real one lacks, and can choose the wrong order."], "caution": "Some of these results are doubtful; see the notes after them.", "structure": {"origin_choice": 2, "cell": {"a": 3.839, "c": 8.427}, "sites": [["Pu", "2c", 0.25, 0.25, 0.3071], ["Cu", "2a", 0.75, 0.25, 0], ["P", "2c", 0.25, 0.25, 0.8312], ["F", "2b", 0.75, 0.25, 0.5]], "relaxed_in": "r²SCAN", "starting_structure": "a calculated one from the Alexandria database"}, "values": {"magnetic_order": "ferromagnetic", "kind_of_order_is_decided_in_this_method": false, "net_moment_μB_per_formula_unit": 5.01, "magnetisation_T": 0.94, "site_moments_μB": {"Pu": 4.58, "Cu": -0.06, "P": -0.09}, "spin_polarisation_at_fermi_level_percent": 79, "with_spin_orbit": {"sizes_of_spin_moments_μB": {"Pu": 4.4}, "net_spin_moment_μB_per_formula_unit": 4.85}, "without_it_on_the_same_k_points": {"sizes_of_spin_moments_μB": {"Pu": 4.59}, "net_spin_moment_μB_per_formula_unit": 5.02}, "list_of_orders_from_another_structure_or_filling": [{"order": "spins opposed in half of the Pu–Pu pairs at 3.83 Å, half at 4.23 Å and half at 5.85 Å", "energy_meV_per_magnetic_atom": -60}, {"order": "parallel spins", "energy_meV_per_magnetic_atom": 0}, {"order": "spins opposed in none of the Pu–Pu pairs at 3.83 Å, all at 4.23 Å and none at 5.85 Å", "energy_meV_per_magnetic_atom": 2.4}, {"order": "spins opposed in all of the Pu–Pu pairs at 3.83 Å, half at 4.23 Å and half at 5.85 Å", "energy_meV_per_magnetic_atom": 17.0}]}, "ground_state": {"method": "r²SCAN", "program": "dft", "energy_above_hull_meV_per_atom": 0}, "notes_on_the_results": {"notes": ["Opposed spins lay about as low or lower in the rougher runs, and that order may not have been relaxed in the structure by which parallel spins then gained, so the kind of order isn't decided.", "By their coarse meshes of k-points, the list's energies can be several meV off.", "This is the lowest state found from six collinear starts. The list's distances and energies, per Pu, are from rougher runs with fewer k-points, on the structure to which parallel spins first relaxed. With the full k-points, the best other state (spins opposed in none of the pairs at 3.83 Å, all at 4.23 Å and all at 5.85 Å) lies 4.3 meV per Pu higher. Relaxing the crystal in its magnetic order failed or led to another order, so its structure is not its own minimum. The list leaves out further states, from +21 up.", "Parallel spins gain 94 meV per Pu by a distortion that changes the crystal's symmetry, to which an opposed order led, and the comparison allows for that. Much of that gain may come from another filling of the f orbitals, and not from the atoms' moves.", "A distortion to a lower symmetry shifts atoms by up to 0.02 Å, which is averaged out in the structure that is given. Before that averaging, Pu has 4 F (1 at 2.50, 1 at 2.51 and 2 at 2.52 Å).", "The list is from before parallel spins gained 94 meV per Pu, so its differences hold much of that gain, and aren't couplings of the spins.", "The ground state's bands, in r²SCAN, touch or overlap only slightly, and that functional can close a real gap."]}}